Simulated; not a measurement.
{"material": "NbC on Ge(111)", "family": "metallic compounds on silicon and germanium", "design": {"semiconductor": "Ge", "face": "(111)", "contact": "NbC"}, "name": "NbC on Ge(111)", "semiconductor": "Ge", "semiconductor_face": "(111)", "contact": "NbC", "contact_structure": "rock salt", "contact_space_group": "Fm-3m", "spin": "none, so any magnetic order is left out", "terminating_element": null, "segregated_element": null, "method": "Periodic cells of alternating semiconductor and contact, each with two interfaces and its own orientation of the contact, which takes the strain. The learned potential PET-MAD chose each cell's endings and arrangement. Our DFT code then relaxed all but the semiconductor's middle in r²SCAN (PAW, 480 eV). A barrier joins r²SCAN's Fermi level to the bulk's HSE06 band edges through the electrostatic potential in that middle, with spin–orbit coupling in the valence edge. It and the interface energy are means of the cell's two interfaces. The interface energy is against the bulk semiconductor and the strained contact, whose strain energy is the learned potential's, at the chemical potentials given, which are in the middle of any range that is left free, and against the pure element for any added atoms. That with no reservoir has each cell at the potentials that favour it least, of those that the two crystals allow. A relaxation has settled once its forces are under 0.12 eV/Å and the next step promises under 0.03 eV, or once they are under 0.35 eV/Å and two steps have gained under 0.03 eV.", "check_against_measurements": {"summary": "This method failed its comparison with measurements on such contacts. Against published barriers of 12 compound contacts on Si and Ge, half of them sputtered nitrides and most with one reading, it was 0.30 eV off (root mean square). The difference between two contacts was 0.36 eV off, which is worse than the 0.26 eV of predicting none, and had the right sign in only 7 of 18 pairs that differ by 0.2 eV or more. Three of the nitrides, including the worst miss, had an amorphous layer at the interface, which the calculation lacks, but it fails without them too. SiGe and interface energies are unchecked. So these values are this method's, and aren't known to be a real contact's.", "properties": {}}, "known_limit": "In the comparison with measurements, six of the seven contacts on Ge whose electron barriers were calculated under 0.35 eV measure 0.49 to 0.60 eV. So a low calculated electron barrier on Ge, or a high one for holes, is probably not a real contact's.", "notes": ["every interface is clean and at 0 K; the search lets the outer 3 to 4 Å of each crystal mix, which for a reactive metal can take up most or all of the contact, as that may be only 11 Å thick", "the search is short and can miss the lowest arrangement, and the barriers have no image lowering or band bending", "the k-mesh is shifted to leave out the zone's centre, so states at a band's very edge aren't sampled; a negative barrier means that the Fermi level lies in the band, and its size is rough", "VASP supplied the band edges' small steps from the k-mesh to the true extrema, and the spin–orbit shift"], "electron_barrier_eV": 0.47, "hole_barrier_eV": 0.19, "hse06_band_gap_eV": 0.65, "interface_energy_J_per_m2": 0.88, "interface_energy_with_no_reservoir_J_per_m2": 1.64, "values_are": "means over the cells", "cells_without_a_result": 0, "barrier_standard_error_eV": 0.08, "barrier_standard_error_is": "from the 0.14 eV by which such a contact's cells usually scatter", "chemical_potentials_against_the_elements_eV": {"Ge": 0.0, "Nb": -0.69, "C": -0.69}, "cells": [{"contact_face": "(111)", "contact_strains_percent": [-3.3, -3.3], "area_angstrom2": 97.6, "formula": "C60Ge108Nb72", "electron_barrier_eV": 0.53, "hole_barrier_eV": 0.12, "interface_energy_J_per_m2": 0.84, "k_mesh": [4, 4, 1], "largest_force_eV_per_angstrom": 0.069, "relaxation_settled": true, "thickest_mixed_layer_angstrom": 0.0, "contact_atoms": 132, "contact_atoms_over_3.6_angstrom_from_the_semiconductors": 108, "structure_from_the_learned_potential": {"lattice_angstrom": [[-2.007, 10.427, 0.0], [-8.027, -6.951, 0.0], [2.847, -1.444, 39.646]], "species": ["Nb", "Nb", "Nb", "Nb", "Nb", "Nb", "Nb", "Nb", "Nb", "Nb", "Nb", "Nb", "C", "C", "C", "C", "C", "C", "C", "C", "C", "C", "C", "C", "Nb", "Nb", "Nb", "Nb", "Nb", "Nb", "Nb", "Nb", "Nb", "Nb", "Nb", "Nb", "Ge", "Ge", "Ge", "Ge", "Ge", "Ge", "Ge", "Ge", "Ge", "Ge", "Ge", "Ge", "Ge", "Ge", "Ge", "Ge", "Ge", "Ge", "Ge", "Ge", "Ge", "Ge", "Ge", "Ge", "Ge", "Ge", "Ge", "Ge", "Ge", "Ge", "Ge", "Ge", "Ge", "Ge", "Ge", "Ge", "Ge", "Ge", "Ge", "Ge", "Ge", "Ge", "Ge", "Ge", "Ge", "Ge", "Ge", "Ge", "Ge", "Ge", "Ge", "Ge", "Ge", "Ge", "Ge", "Ge", "Ge", "Ge", "Ge", "Ge", "Ge", "Ge", "Ge", "Ge", "Ge", "Ge", "Ge", "Ge", "Ge", "Ge", "Ge", "Ge", "Ge", "Ge", "Ge", "Ge", "Ge", "Ge", "Ge", "Ge", "Ge", "Ge", "Ge", "Ge", "Ge", "Ge", "Ge", "Ge", "Ge", "Ge", "Ge", "Ge", "Ge", "Ge", "Ge", "Ge", "Ge", "Ge", "Ge", "Ge", "Ge", "Ge", "Ge", "Ge", "Ge", "Ge", "Ge", "Ge", "Nb", "Nb", "Nb", "Nb", "Nb", "Nb", "Nb", "Nb", "Nb", "Nb", "Nb", "Nb", "C", "C", "C", "C", "C", "C", "C", "C", "C", "C", "C", "C", "Nb", "Nb", "Nb", "Nb", "Nb", "Nb", "Nb", "Nb", "Nb", "Nb", "Nb", "Nb", "C", "C", "C", "C", "C", "C", "C", "C", "C", "C", "C", "C", "Nb", "Nb", "Nb", "Nb", "Nb", "Nb", "Nb", "Nb", "Nb", "Nb", "Nb", "Nb", "C", "C", "C", "C", "C", "C", "C", "C", "C", "C", "C", "C", "Nb", "Nb", "Nb", "Nb", "Nb", "Nb", "Nb", "Nb", "Nb", "Nb", "Nb", "Nb", "C", "C", "C", "C", "C", "C", "C", "C", "C", "C", "C", "C"], "cartesian_positions_angstrom": [[-5.949, 5.917, -15.819], [-2.928, -1.619, -15.808], [-3.941, 3.591, -15.808], [-6.947, -5.086, -15.806], [-5.958, -2.17, -15.778], [-1.927, 1.286, -15.814], [-2.912, 6.499, -15.778], [-6.963, 2.996, -15.771], [-0.934, 4.203, -15.777], [-4.965, 0.687, -15.768], [-1.901, 9.38, -15.768], [-7.952, 0.129, -15.725], [-4.274, -2.766, -14.48], [-4.269, 5.334, -14.482], [-7.296, 4.754, -14.47], [-3.272, 0.11, -14.475], [-7.295, -3.333, -14.454], [-0.235, 0.708, -14.469], [-2.277, 3.026, -14.467], [-5.293, 2.415, -14.449], [-3.244, 8.223, -14.448], [-1.268, 5.931, -14.389], [-6.291, -0.458, -14.379], [-8.278, 1.852, -14.37], [-5.616, -3.926, -13.279], [-5.606, 4.177, -13.294], [-4.615, 7.074, -13.276], [-4.576, -1.053, -13.215], [-1.588, -0.442, -13.295], [-0.606, 2.436, -13.274], [-2.631, 4.744, -13.218], [-3.594, 1.849, -13.276], [-8.612, 3.624, -13.19], [-7.636, -1.627, -13.15], [-6.597, 1.28, -13.115], [-1.603, 7.665, -13.117], [-1.932, 1.258, -11.115], [-5.913, -2.28, -11.094], [-4.764, 0.655, -11.079], [-3.115, 6.501, -11.082], [-6.801, 3.231, -11.061], [-1.097, 3.987, -11.084], [-5.952, 5.911, -11.096], [-2.051, 9.58, -11.071], [-2.794, -1.625, -11.074], [-4.002, 3.546, -11.082], [-6.931, -4.962, -11.062], [-7.922, 0.068, -11.027], [-6.032, -3.405, -8.783], [-4.086, 0.057, -8.695], [-3.951, 6.896, -8.722], [-6.111, 3.44, -8.641], [-1.912, 3.54, -8.696], [-10.024, 3.369, -8.651], [-2.001, 1.169, -7.92], [-8.018, 0.008, -8.567], [-3.993, -2.31, -7.845], [-4.015, 4.591, -7.831], [-8.068, 4.672, -7.808], [-7.974, -2.296, -7.748], [-6.049, 1.172, -7.734], [-2.013, 8.056, -7.739], [-8.027, -2.317, -5.325], [-2.007, 8.11, -5.325], [-6.02, 1.158, -5.325], [-8.027, 4.634, -5.325], [-2.007, 1.158, -5.325], [-4.013, 4.634, -5.325], [-4.013, -2.317, -5.325], [-6.02, -1.158, -4.506], [-8.027, 2.317, -4.506], [-4.013, 2.317, -4.506], [-6.02, 5.793, -4.506], [-8.027, -4.634, -4.506], [-2.007, 5.793, -4.506], [-2.007, -1.158, -4.506], [-6.02, -1.158, -2.048], [-8.027, 2.317, -2.048], [-4.013, 2.317, -2.048], [-6.02, 5.793, -2.048], [-8.027, -4.634, -2.048], [-2.007, 5.793, -2.048], [-2.007, -1.158, -2.048], [-4.013, 0.0, -1.229], [-6.02, 3.476, -1.229], [-2.007, 3.476, -1.229], [-4.013, 6.951, -1.229], [-6.02, -3.476, -1.229], [-8.027, 0.0, -1.229], [-2.007, 10.427, -1.229], [-4.013, 0.0, 1.229], [-6.02, 3.476, 1.229], [-2.007, 3.476, 1.229], [-4.013, 6.951, 1.229], [-6.02, -3.476, 1.229], [-8.027, 0.0, 1.229], [0.0, 0.0, 1.229], [-2.007, 1.158, 2.048], [-4.013, 4.634, 2.048], [-8.027, -2.317, 2.048], [-2.007, 8.11, 2.048], [-4.013, -2.317, 2.048], [-6.02, 1.158, 2.048], [-8.027, 4.634, 2.048], [-2.007, 1.158, 4.506], [-4.013, 4.634, 4.506], [-8.027, -2.317, 4.506], [-2.007, 8.11, 4.506], [-4.013, -2.317, 4.506], [-6.02, 1.158, 4.506], [-8.027, 4.634, 4.506], [-8.027, -4.634, 5.325], [-2.007, 5.793, 5.325], [-6.02, -1.158, 5.325], [-8.027, 2.317, 5.325], [-2.007, -1.158, 5.325], [-4.013, 2.317, 5.325], [-6.02, 5.793, 5.325], [-6.037, 5.787, 7.727], [-7.992, 2.259, 7.755], [-4.024, 2.29, 7.789], [-8.084, -4.65, 7.778], [-2.01, 5.774, 7.862], [-6.023, -1.179, 7.802], [-6.025, 3.501, 8.559], [-2.029, -1.134, 7.893], [-9.941, 3.452, 8.602], [-6.052, -3.553, 8.564], [-4.094, 6.95, 8.681], [-4.066, 0.0, 8.819], [-2.08, 3.429, 8.811], [-7.974, -0.02, 8.802], [-5.98, 3.807, 11.016], [-1.236, 2.24, 11.053], [-2.004, 7.45, 11.061], [-5.037, -1.341, 11.061], [-9.351, 3.254, 11.035], [-8.142, -1.888, 11.052], [-4.964, 6.854, 11.06], [-4.054, 1.452, 11.073], [-6.13, -3.961, 11.019], [-3.087, 4.458, 11.063], [-7.138, 0.864, 11.072], [-2.069, -0.764, 11.095], [-6.432, 5.636, 13.094], [-4.441, 3.294, 13.199], [-7.462, 2.726, 13.108], [-2.441, 0.991, 13.25], [-3.413, -1.894, 13.243], [-7.462, -5.355, 13.125], [-2.435, 9.117, 13.274], [-3.406, 6.225, 13.219], [-5.434, 0.387, 13.211], [-6.444, -2.47, 13.247], [-1.448, 3.897, 13.247], [-8.45, -0.177, 13.259], [-7.782, 4.476, 14.345], [-4.785, 5.051, 14.391], [-5.8, 2.152, 14.4], [-4.763, -3.084, 14.417], [-2.78, 2.733, 14.452], [-0.746, 0.444, 14.437], [-3.76, 7.942, 14.464], [-3.773, -0.17, 14.454], [-8.765, 1.587, 14.437], [-7.784, -3.653, 14.428], [-1.767, 5.63, 14.47], [-6.773, -0.745, 14.466], [-6.13, 3.897, 15.72], [-5.113, 6.769, 15.755], [-9.097, 3.336, 15.746], [-4.123, 1.575, 15.771], [-6.102, -4.24, 15.738], [-3.121, 4.475, 15.772], [-2.093, -0.735, 15.792], [-7.107, 1.009, 15.767], [-1.086, 2.156, 15.773], [-2.087, 7.371, 15.792], [-5.099, -1.335, 15.784], [-8.117, -1.913, 15.792], [-3.423, -1.908, 17.129], [-4.453, 3.314, 17.116], [-5.438, 0.405, 17.132], [-6.439, -2.496, 17.125], [-7.447, -5.374, 17.122], [-6.444, 5.623, 17.114], [-7.442, 2.738, 17.118], [-8.442, -0.167, 17.134], [-1.438, 3.894, 17.131], [-2.439, 1.0, 17.128], [-2.418, 9.117, 17.124], [-3.431, 6.212, 17.129], [-6.775, -0.743, 18.488], [-7.781, 4.474, 18.467], [-8.781, 1.58, 18.476], [-1.762, 5.632, 18.487], [-2.769, 2.736, 18.477], [-7.782, -3.638, 18.48], [-0.757, 0.42, 18.478], [-3.764, 7.95, 18.485], [-4.773, 5.052, 18.47], [-5.775, 2.156, 18.475], [-3.767, -0.163, 18.491], [-4.769, -3.06, 18.478], [-5.103, -1.327, 19.821], [-6.109, 3.896, 19.811], [-7.109, 0.994, 19.817], [-8.115, -1.904, 19.818], [-1.1, 2.152, 19.814], [-6.111, -4.217, 19.814], [-9.118, 3.313, 19.812], [-2.086, 7.369, 19.816], [-3.101, 4.471, 19.813], [-4.104, 1.574, 19.817], [-2.091, -0.744, 19.818], [-5.102, 6.789, 19.814], [-8.445, -0.163, 21.153], [-7.449, -5.375, 21.14], [-2.428, 9.105, 21.148], [-3.431, 6.212, 21.141], [-4.438, 3.314, 21.144], [-1.428, 3.892, 21.145], [-2.433, 0.992, 21.152], [-3.433, -1.899, 21.159], [-6.445, 5.636, 21.145], [-7.446, 2.737, 21.143], [-5.438, 0.416, 21.159], [-6.443, -2.478, 21.16], [-6.765, -0.745, 22.515], [-7.785, 4.485, 22.499], [-8.765, 1.572, 22.505], [-1.75, 5.623, 22.498], [-2.775, 2.723, 22.502], [-7.787, -3.643, 22.501], [-0.764, 0.402, 22.503], [-3.762, 7.942, 22.503], [-4.772, 5.065, 22.496], [-5.772, 2.157, 22.502], [-3.773, -0.173, 22.515], [-4.775, -3.049, 22.514]]}, "structure_relaxed_in_r2scan": {"lattice_angstrom": [[-2.007, 10.427, 0.0], [-8.027, -6.951, 0.0], [2.851, -1.438, 39.64]], "species": ["Nb", "Nb", "Nb", "Nb", "Nb", "Nb", "Nb", "Nb", "Nb", "Nb", "Nb", "Nb", "C", "C", "C", "C", "C", "C", "C", "C", "C", "C", "C", "C", "Nb", "Nb", "Nb", "Nb", "Nb", "Nb", "Nb", "Nb", "Nb", "Nb", "Nb", "Nb", "Ge", "Ge", "Ge", "Ge", "Ge", "Ge", "Ge", "Ge", "Ge", "Ge", "Ge", "Ge", "Ge", "Ge", "Ge", "Ge", "Ge", "Ge", "Ge", "Ge", "Ge", "Ge", "Ge", "Ge", "Ge", "Ge", "Ge", "Ge", "Ge", "Ge", "Ge", "Ge", "Ge", "Ge", "Ge", "Ge", "Ge", "Ge", "Ge", "Ge", "Ge", "Ge", "Ge", "Ge", "Ge", "Ge", "Ge", "Ge", "Ge", "Ge", "Ge", "Ge", "Ge", "Ge", "Ge", "Ge", "Ge", "Ge", "Ge", "Ge", "Ge", "Ge", "Ge", "Ge", "Ge", "Ge", "Ge", "Ge", "Ge", "Ge", "Ge", "Ge", "Ge", "Ge", "Ge", "Ge", "Ge", "Ge", "Ge", "Ge", "Ge", "Ge", "Ge", "Ge", "Ge", "Ge", "Ge", "Ge", "Ge", "Ge", "Ge", "Ge", "Ge", "Ge", "Ge", "Ge", "Ge", "Ge", "Ge", "Ge", "Ge", "Ge", "Ge", "Ge", "Ge", "Ge", "Ge", "Ge", "Nb", "Nb", "Nb", "Nb", "Nb", "Nb", "Nb", "Nb", "Nb", "Nb", "Nb", "Nb", "C", "C", "C", "C", "C", "C", "C", "C", "C", "C", "C", "C", "Nb", "Nb", "Nb", "Nb", "Nb", "Nb", "Nb", "Nb", "Nb", "Nb", "Nb", "Nb", "C", "C", "C", "C", "C", "C", "C", "C", "C", "C", "C", "C", "Nb", "Nb", "Nb", "Nb", "Nb", "Nb", "Nb", "Nb", "Nb", "Nb", "Nb", "Nb", "C", "C", "C", "C", "C", "C", "C", "C", "C", "C", "C", "C", "Nb", "Nb", "Nb", "Nb", "Nb", "Nb", "Nb", "Nb", "Nb", "Nb", "Nb", "Nb", "C", "C", "C", "C", "C", "C", "C", "C", "C", "C", "C", "C"], "cartesian_positions_angstrom": [[-5.966, 5.899, -15.861], [-2.957, -1.629, -15.86], [-3.955, 3.586, -15.853], [-6.966, -5.113, -15.852], [-5.973, -2.204, -15.833], [-1.949, 1.265, -15.858], [-2.945, 6.482, -15.826], [-6.967, 2.997, -15.827], [-0.948, 4.169, -15.831], [-4.972, 0.688, -15.828], [-1.942, 9.371, -15.827], [-7.973, 0.109, -15.787], [-4.291, -2.781, -14.537], [-4.291, 5.314, -14.534], [-7.314, 4.74, -14.526], [-3.287, 0.098, -14.541], [-7.312, -3.357, -14.527], [-0.267, 0.692, -14.53], [-2.296, 3.012, -14.534], [-5.305, 2.414, -14.517], [-3.281, 8.217, -14.519], [-1.282, 5.91, -14.467], [-6.309, -0.471, -14.471], [-8.304, 1.837, -14.458], [-5.636, -3.937, -13.346], [-5.641, 4.156, -13.345], [-4.631, 7.048, -13.344], [-4.594, -1.051, -13.303], [-1.605, -0.467, -13.336], [-0.622, 2.435, -13.339], [-2.644, 4.726, -13.28], [-3.622, 1.837, -13.336], [-8.651, 3.605, -13.27], [-7.638, -1.635, -13.246], [-6.627, 1.269, -13.222], [-1.639, 7.639, -13.217], [-1.95, 1.277, -11.131], [-5.863, -2.342, -11.104], [-4.732, 0.603, -11.108], [-3.218, 6.474, -11.09], [-6.819, 3.203, -11.09], [-1.112, 3.994, -11.103], [-5.999, 5.9, -11.11], [-2.056, 9.618, -11.101], [-2.844, -1.662, -11.099], [-4.031, 3.496, -11.091], [-6.987, -4.946, -11.095], [-7.987, 0.062, -11.099], [-6.02, -3.404, -8.727], [-4.061, 0.07, -8.695], [-3.954, 6.91, -8.684], [-6.1, 3.466, -8.662], [-1.94, 3.501, -8.702], [-10.056, 3.406, -8.67], [-2.006, 1.168, -7.856], [-8.018, 0.007, -8.604], [-3.988, -2.293, -7.839], [-4.009, 4.595, -7.824], [-8.067, 4.668, -7.812], [-8.004, -2.302, -7.761], [-6.038, 1.177, -7.755], [-1.996, 8.082, -7.753], [-8.027, -2.317, -5.325], [-2.007, 8.11, -5.325], [-6.02, 1.158, -5.325], [-8.027, 4.634, -5.325], [-2.007, 1.158, -5.325], [-4.013, 4.634, -5.325], [-4.013, -2.317, -5.325], [-6.02, -1.158, -4.506], [-8.027, 2.317, -4.506], [-4.013, 2.317, -4.506], [-6.02, 5.793, -4.506], [-8.027, -4.634, -4.506], [-2.007, 5.793, -4.506], [-2.007, -1.158, -4.506], [-6.02, -1.158, -2.048], [-8.027, 2.317, -2.048], [-4.013, 2.317, -2.048], [-6.02, 5.793, -2.048], [-8.027, -4.634, -2.048], [-2.007, 5.793, -2.048], [-2.007, -1.158, -2.048], [-4.013, 0.0, -1.229], [-6.02, 3.476, -1.229], [-2.007, 3.476, -1.229], [-4.013, 6.951, -1.229], [-6.02, -3.476, -1.229], [-8.027, 0.0, -1.229], [-2.007, 10.427, -1.229], [-4.013, 0.0, 1.229], [-6.02, 3.476, 1.229], [-2.007, 3.476, 1.229], [-4.013, 6.951, 1.229], [-6.02, -3.476, 1.229], [-8.027, 0.0, 1.229], [0.0, 0.0, 1.229], [-2.007, 1.158, 2.048], [-4.013, 4.634, 2.048], [-8.027, -2.317, 2.048], [-2.007, 8.11, 2.048], [-4.013, -2.317, 2.048], [-6.02, 1.158, 2.048], [-8.027, 4.634, 2.048], [-2.007, 1.158, 4.506], [-4.013, 4.634, 4.506], [-8.027, -2.317, 4.506], [-2.007, 8.11, 4.506], [-4.013, -2.317, 4.506], [-6.02, 1.158, 4.506], [-8.027, 4.634, 4.506], [-8.027, -4.634, 5.325], [-2.007, 5.793, 5.325], [-6.02, -1.158, 5.325], [-8.027, 2.317, 5.325], [-2.007, -1.158, 5.325], [-4.013, 2.317, 5.325], [-6.02, 5.793, 5.325], [-6.029, 5.807, 7.752], [-7.969, 2.316, 7.755], [-3.986, 2.307, 7.784], [-8.058, -4.656, 7.784], [-1.994, 5.8, 7.869], [-5.981, -1.161, 7.81], [-5.979, 3.509, 8.594], [-2.004, -1.142, 7.839], [-9.954, 3.436, 8.634], [-6.044, -3.531, 8.618], [-4.073, 6.964, 8.695], [-4.001, 0.02, 8.753], [-2.019, 3.449, 8.765], [-7.944, 0.038, 8.712], [-5.994, 3.721, 11.08], [-1.323, 2.248, 11.097], [-2.031, 7.403, 11.099], [-5.061, -1.368, 11.091], [-9.391, 3.269, 11.087], [-8.209, -1.975, 11.109], [-4.908, 6.882, 11.105], [-4.109, 1.42, 11.095], [-6.154, -3.972, 11.085], [-3.083, 4.515, 11.097], [-7.216, 0.72, 11.092], [-2.093, -0.711, 11.112], [-6.443, 5.632, 13.206], [-4.458, 3.314, 13.291], [-7.461, 2.703, 13.222], [-2.471, 0.994, 13.329], [-3.439, -1.901, 13.308], [-7.481, -5.377, 13.243], [-2.44, 9.114, 13.339], [-3.437, 6.24, 13.326], [-5.455, 0.386, 13.296], [-6.473, -2.495, 13.328], [-1.477, 3.881, 13.341], [-8.464, -0.184, 13.343], [-7.798, 4.465, 14.44], [-4.796, 5.042, 14.491], [-5.804, 2.15, 14.487], [-4.783, -3.076, 14.497], [-2.802, 2.725, 14.54], [-0.772, 0.427, 14.518], [-3.78, 7.948, 14.54], [-3.795, -0.171, 14.532], [-8.796, 1.574, 14.513], [-7.802, -3.653, 14.513], [-1.786, 5.624, 14.541], [-6.79, -0.756, 14.534], [-6.14, 3.887, 15.797], [-5.135, 6.777, 15.824], [-9.132, 3.312, 15.818], [-4.131, 1.572, 15.847], [-6.122, -4.228, 15.811], [-3.127, 4.466, 15.849], [-2.118, -0.746, 15.849], [-7.136, 0.999, 15.828], [-1.104, 2.145, 15.841], [-2.114, 7.364, 15.863], [-5.126, -1.327, 15.847], [-8.138, -1.913, 15.856], [-3.45, -1.911, 17.166], [-4.47, 3.31, 17.16], [-5.462, 0.406, 17.167], [-6.459, -2.503, 17.165], [-7.46, -5.382, 17.156], [-6.463, 5.618, 17.151], [-7.462, 2.732, 17.155], [-8.463, -0.168, 17.17], [-1.452, 3.885, 17.172], [-2.452, 0.996, 17.168], [-2.438, 9.11, 17.171], [-3.455, 6.208, 17.168], [-6.792, -0.753, 18.535], [-7.796, 4.462, 18.53], [-8.793, 1.566, 18.533], [-1.774, 5.625, 18.54], [-2.78, 2.727, 18.538], [-7.797, -3.646, 18.536], [-0.779, 0.409, 18.538], [-3.787, 7.944, 18.538], [-4.792, 5.052, 18.532], [-5.791, 2.142, 18.532], [-3.784, -0.174, 18.543], [-4.787, -3.066, 18.536], [-5.125, -1.33, 19.827], [-6.126, 3.887, 19.814], [-7.128, 0.986, 19.818], [-8.133, -1.911, 19.823], [-1.112, 2.145, 19.818], [-6.127, -4.225, 19.817], [-9.135, 3.307, 19.811], [-2.11, 7.363, 19.818], [-3.119, 4.465, 19.818], [-4.123, 1.568, 19.822], [-2.113, -0.749, 19.823], [-5.121, 6.784, 19.819], [-8.464, -0.171, 21.103], [-7.466, -5.382, 21.097], [-2.446, 9.1, 21.099], [-3.454, 6.202, 21.098], [-4.461, 3.307, 21.105], [-1.447, 3.876, 21.104], [-2.452, 0.991, 21.102], [-3.451, -1.908, 21.106], [-6.462, 5.625, 21.101], [-7.465, 2.731, 21.103], [-5.463, 0.413, 21.109], [-6.46, -2.492, 21.109], [-6.786, -0.754, 22.488], [-7.798, 4.474, 22.468], [-8.792, 1.563, 22.47], [-1.77, 5.618, 22.469], [-2.791, 2.718, 22.467], [-7.798, -3.645, 22.474], [-0.781, 0.401, 22.469], [-3.784, 7.94, 22.476], [-4.789, 5.052, 22.468], [-5.791, 2.144, 22.477], [-3.794, -0.177, 22.484], [-4.791, -3.054, 22.485]]}}, {"contact_face": "(111)", "contact_strains_percent": [-4.3, -4.3], "area_angstrom2": 55.8, "formula": "C35Ge60Nb44", "electron_barrier_eV": 0.31, "hole_barrier_eV": 0.34, "interface_energy_J_per_m2": 0.83, "depth_of_the_deepest_atom_whose_bonding_differs_from_the_bulks_angstrom": 4.0, "k_mesh": [4, 4, 1], "largest_force_eV_per_angstrom": 0.053, "relaxation_settled": true, "thickest_mixed_layer_angstrom": 0.5, "contact_atoms": 79, "contact_atoms_over_3.6_angstrom_from_the_semiconductors": 63, "structure_from_the_learned_potential": {"lattice_angstrom": [[8.027, 0.0, 0.0], [-4.013, 6.951, 0.0], [2.28, 2.657, 39.586]], "species": ["Nb", "Nb", "Nb", "Nb", "Nb", "Nb", "Nb", "C", "C", "C", "C", "C", "C", "C", "Nb", "Nb", "Nb", "Nb", "Nb", "Nb", "Nb", "Ge", "Ge", "Ge", "Ge", "Ge", "Ge", "Nb", "Ge", "Ge", "Ge", "Ge", "Ge", "Ge", "Ge", "Ge", "Ge", "Ge", "Ge", "Ge", "Ge", "Ge", "Ge", "Ge", "Ge", "Ge", "Ge", "Ge", "Ge", "Ge", "Ge", "Ge", "Ge", "Ge", "Ge", "Ge", "Ge", "Ge", "Ge", "Ge", "Ge", "Ge", "Ge", "Ge", "Ge", "Ge", "Ge", "Ge", "Ge", "Ge", "Ge", "Ge", "Ge", "Ge", "Ge", "Ge", "Nb", "Ge", "Ge", "Ge", "Ge", "Ge", "Ge", "Nb", "Nb", "Nb", "Nb", "Nb", "Nb", "Nb", "C", "C", "C", "C", "C", "C", "C", "Nb", "Nb", "Nb", "Nb", "Nb", "Nb", "Nb", "C", "C", "C", "C", "C", "C", "C", "Nb", "Nb", "Nb", "Nb", "Nb", "Nb", "Nb", "C", "C", "C", "C", "C", "C", "C", "Nb", "Nb", "Nb", "Nb", "Nb", "Nb", "Nb", "C", "C", "C", "C", "C", "C", "C"], "cartesian_positions_angstrom": [[0.013, 4.631, -15.745], [-2.281, 6.612, -15.73], [2.877, 5.627, -15.731], [-0.556, 1.654, -15.73], [4.608, 0.674, -15.714], [2.315, 2.631, -15.714], [5.157, 3.639, -15.714], [-4.001, 6.946, -14.388], [-1.73, 4.969, -14.386], [1.177, 5.968, -14.388], [0.588, 2.951, -14.386], [2.902, 0.988, -14.37], [5.733, 2.003, -14.369], [3.439, 3.945, -14.369], [-0.542, 6.269, -13.177], [-1.13, 3.331, -13.174], [1.707, 4.292, -13.176], [1.186, 1.276, -13.131], [4.547, 5.292, -13.133], [6.346, 0.372, -13.133], [4.026, 2.313, -13.02], [2.169, 2.751, -11.02], [4.569, 0.492, -11.02], [5.322, 3.697, -11.018], [-2.188, 6.274, -10.976], [-0.317, 1.896, -10.972], [2.533, 5.714, -10.976], [0.014, 4.63, -10.557], [-4.003, 6.952, -9.02], [5.907, 3.488, -8.602], [2.066, 3.365, -8.601], [4.092, 0.106, -8.603], [0.007, 4.641, -7.833], [6.147, 1.156, -7.78], [1.951, 1.06, -7.78], [3.965, 4.736, -7.781], [2.007, 1.158, -5.325], [0.0, 4.634, -5.325], [6.02, 1.158, -5.325], [4.013, 4.634, -5.325], [4.013, 2.317, -4.506], [2.007, 5.793, -4.506], [0.0, 2.317, -4.506], [-2.007, 5.793, -4.506], [4.013, 2.317, -2.048], [2.007, 5.793, -2.048], [0.0, 2.317, -2.048], [-2.007, 5.793, -2.048], [-2.007, 3.476, -1.229], [-4.013, 6.951, -1.229], [2.007, 3.476, -1.229], [0.0, 6.951, -1.229], [6.02, 3.476, 1.229], [4.013, 6.951, 1.229], [2.007, 3.476, 1.229], [0.0, 6.951, 1.229], [0.0, 4.634, 2.048], [2.007, 1.158, 2.048], [4.013, 4.634, 2.048], [6.02, 1.158, 2.048], [0.0, 4.634, 4.506], [2.007, 1.158, 4.506], [4.013, 4.634, 4.506], [6.02, 1.158, 4.506], [2.007, 5.793, 5.325], [4.013, 2.317, 5.325], [-2.007, 5.793, 5.325], [0.0, 2.317, 5.325], [-2.123, 5.797, 7.779], [0.047, 2.215, 7.78], [2.061, 5.888, 7.778], [4.008, 2.318, 7.825], [-0.072, 6.854, 8.599], [1.95, 3.583, 8.598], [-1.894, 3.466, 8.597], [-0.006, -0.002, 9.015], [4.014, 2.318, 10.544], [6.218, 0.676, 10.964], [1.487, 1.235, 10.967], [4.33, 5.044, 10.969], [-1.31, 3.253, 11.01], [1.848, 4.197, 11.008], [-0.549, 6.466, 11.011], [-0.004, 4.638, 13.008], [-0.524, 1.66, 13.125], [-2.32, 6.58, 13.125], [2.838, 5.677, 13.126], [5.154, 3.621, 13.17], [2.316, 2.661, 13.17], [4.567, 0.682, 13.171], [0.584, 3.004, 14.365], [-1.71, 4.947, 14.365], [1.119, 5.96, 14.365], [-0.003, 0.002, 14.385], [3.434, 3.999, 14.385], [2.846, 0.982, 14.384], [5.753, 1.98, 14.384], [1.711, 4.322, 15.707], [-1.131, 3.313, 15.707], [-0.582, 6.278, 15.706], [1.15, 1.325, 15.724], [4.582, 5.298, 15.725], [6.307, 0.34, 15.725], [4.013, 2.322, 15.739], [4.582, 0.663, 17.081], [-2.294, 6.626, 17.084], [2.871, 5.629, 17.084], [2.294, 2.654, 17.081], [-0.575, 1.655, 17.083], [-0.0, 4.637, 17.084], [5.164, 3.641, 17.082], [3.442, 3.978, 18.447], [0.575, 2.985, 18.441], [5.734, 1.992, 18.447], [1.148, 5.965, 18.441], [-1.72, 4.971, 18.442], [2.867, 1.0, 18.447], [0.001, 0.006, 18.446], [4.014, 2.321, 19.792], [1.147, 1.327, 19.791], [6.307, 0.334, 19.791], [1.72, 4.306, 19.789], [-1.146, 3.313, 19.791], [-0.572, 6.292, 19.791], [4.588, 5.299, 19.792], [2.867, 5.633, 21.133], [0.002, 4.64, 21.137], [5.161, 3.646, 21.139], [4.588, 0.668, 21.133], [-2.293, 6.626, 21.138], [2.294, 2.654, 21.134], [-0.572, 1.661, 21.132], [3.438, 3.976, 22.498], [0.575, 2.979, 22.497], [5.738, 1.991, 22.5], [1.144, 5.964, 22.5], [-1.719, 4.968, 22.497], [2.87, 0.998, 22.497], [0.001, -0.001, 22.5]]}, "structure_relaxed_in_r2scan": {"lattice_angstrom": [[8.027, 0.0, 0.0], [-4.013, 6.951, 0.0], [2.24, 2.65, 39.571]], "species": ["Nb", "Nb", "Nb", "Nb", "Nb", "Nb", "Nb", "C", "C", "C", "C", "C", "C", "C", "Nb", "Nb", "Nb", "Nb", "Nb", "Nb", "Nb", "Ge", "Ge", "Ge", "Ge", "Ge", "Ge", "Nb", "Ge", "Ge", "Ge", "Ge", "Ge", "Ge", "Ge", "Ge", "Ge", "Ge", "Ge", "Ge", "Ge", "Ge", "Ge", "Ge", "Ge", "Ge", "Ge", "Ge", "Ge", "Ge", "Ge", "Ge", "Ge", "Ge", "Ge", "Ge", "Ge", "Ge", "Ge", "Ge", "Ge", "Ge", "Ge", "Ge", "Ge", "Ge", "Ge", "Ge", "Ge", "Ge", "Ge", "Ge", "Ge", "Ge", "Ge", "Ge", "Nb", "Ge", "Ge", "Ge", "Ge", "Ge", "Ge", "Nb", "Nb", "Nb", "Nb", "Nb", "Nb", "Nb", "C", "C", "C", "C", "C", "C", "C", "Nb", "Nb", "Nb", "Nb", "Nb", "Nb", "Nb", "C", "C", "C", "C", "C", "C", "C", "Nb", "Nb", "Nb", "Nb", "Nb", "Nb", "Nb", "C", "C", "C", "C", "C", "C", "C", "Nb", "Nb", "Nb", "Nb", "Nb", "Nb", "Nb", "C", "C", "C", "C", "C", "C", "C"], "cartesian_positions_angstrom": [[0.033, 4.633, -15.78], [-2.27, 6.609, -15.774], [2.885, 5.628, -15.768], [-0.532, 1.656, -15.762], [4.624, 0.67, -15.774], [2.328, 2.633, -15.772], [5.184, 3.644, -15.771], [-3.983, 6.956, -14.43], [-1.707, 4.967, -14.452], [1.189, 5.979, -14.446], [0.618, 2.959, -14.45], [2.912, 0.992, -14.427], [5.758, 2.0, -14.422], [3.466, 3.964, -14.432], [-0.521, 6.272, -13.259], [-1.106, 3.341, -13.247], [1.729, 4.293, -13.248], [1.194, 1.314, -13.194], [4.605, 5.302, -13.206], [6.345, 0.346, -13.194], [4.045, 2.328, -13.127], [2.157, 2.848, -11.035], [4.514, 0.437, -11.048], [5.433, 3.658, -11.052], [-2.187, 6.261, -10.995], [-0.274, 1.907, -10.975], [2.523, 5.734, -10.983], [0.02, 4.654, -10.51], [-4.005, 6.942, -8.936], [5.923, 3.427, -8.609], [2.12, 3.397, -8.608], [4.025, 0.11, -8.61], [0.018, 4.623, -7.833], [6.113, 1.106, -7.774], [1.917, 1.104, -7.771], [4.017, 4.736, -7.773], [2.007, 1.158, -5.325], [0.0, 4.634, -5.325], [6.02, 1.158, -5.325], [4.013, 4.634, -5.325], [4.013, 2.317, -4.506], [2.007, 5.793, -4.506], [0.0, 2.317, -4.506], [-2.007, 5.793, -4.506], [4.013, 2.317, -2.048], [2.007, 5.793, -2.048], [0.0, 2.317, -2.048], [-2.007, 5.793, -2.048], [-2.007, 3.476, -1.229], [-4.013, 6.951, -1.229], [2.007, 3.476, -1.229], [0.0, 6.951, -1.229], [6.02, 3.476, 1.229], [4.013, 6.951, 1.229], [2.007, 3.476, 1.229], [0.0, 6.951, 1.229], [0.0, 4.634, 2.048], [2.007, 1.158, 2.048], [4.013, 4.634, 2.048], [6.02, 1.158, 2.048], [0.0, 4.634, 4.506], [2.007, 1.158, 4.506], [4.013, 4.634, 4.506], [6.02, 1.158, 4.506], [2.007, 5.793, 5.325], [4.013, 2.317, 5.325], [-2.007, 5.793, 5.325], [0.0, 2.317, 5.325], [-2.094, 5.848, 7.773], [0.003, 2.218, 7.772], [2.103, 5.849, 7.77], [4.002, 2.329, 7.831], [-0.005, 6.844, 8.608], [1.901, 3.555, 8.606], [-1.902, 3.527, 8.607], [-0.001, 0.012, 8.935], [4.008, 2.298, 10.507], [6.216, 0.692, 10.992], [1.502, 1.221, 10.981], [4.3, 5.043, 10.972], [-1.405, 3.296, 11.049], [1.868, 4.104, 11.032], [-0.488, 6.517, 11.046], [-0.014, 4.627, 13.124], [-0.575, 1.652, 13.203], [-2.314, 6.61, 13.192], [2.836, 5.641, 13.191], [5.136, 3.614, 13.244], [2.302, 2.662, 13.245], [4.552, 0.683, 13.256], [0.565, 2.991, 14.429], [-1.727, 4.955, 14.419], [1.119, 5.963, 14.424], [-0.013, -0.002, 14.427], [3.413, 3.996, 14.447], [2.842, 0.976, 14.443], [5.738, 1.988, 14.449], [1.703, 4.322, 15.769], [-1.153, 3.311, 15.769], [-0.592, 6.285, 15.771], [1.146, 1.327, 15.765], [4.563, 5.299, 15.758], [6.301, 0.346, 15.771], [3.998, 2.322, 15.777], [4.571, 0.662, 17.109], [-2.304, 6.626, 17.107], [2.855, 5.624, 17.108], [2.276, 2.651, 17.111], [-0.591, 1.658, 17.112], [-0.014, 4.636, 17.106], [5.15, 3.646, 17.11], [3.42, 3.98, 18.484], [0.546, 2.986, 18.481], [5.707, 1.997, 18.493], [1.122, 5.962, 18.485], [-1.738, 4.975, 18.487], [2.828, 1.001, 18.496], [-0.024, 0.002, 18.488], [3.997, 2.321, 19.784], [1.129, 1.327, 19.784], [6.288, 0.332, 19.784], [1.7, 4.305, 19.781], [-1.168, 3.311, 19.78], [-0.587, 6.294, 19.788], [4.572, 5.3, 19.787], [2.852, 5.624, 21.084], [-0.016, 4.629, 21.081], [5.15, 3.642, 21.083], [4.578, 0.656, 21.075], [-2.301, 6.619, 21.087], [2.283, 2.652, 21.08], [-0.569, 1.652, 21.072], [3.417, 3.981, 22.46], [0.55, 2.979, 22.461], [5.714, 1.991, 22.459], [1.122, 5.959, 22.458], [-1.741, 4.969, 22.462], [2.85, 0.995, 22.456], [-0.017, 0.003, 22.457]]}}, {"contact_face": "(111)", "contact_strains_percent": [-4.3, -4.3], "area_angstrom2": 55.8, "formula": "C35Ge62Nb42", "electron_barrier_eV": 0.55, "hole_barrier_eV": 0.1, "interface_energy_J_per_m2": 0.97, "k_mesh": [4, 4, 1], "largest_force_eV_per_angstrom": 0.078, "relaxation_settled": true, "thickest_mixed_layer_angstrom": 0.0, "contact_atoms": 77, "contact_atoms_over_3.6_angstrom_from_the_semiconductors": 56, "structure_from_the_learned_potential": {"lattice_angstrom": [[8.027, 0.0, 0.0], [-4.013, 6.951, 0.0], [2.314, 0.325, 39.808]], "species": ["Nb", "Nb", "Nb", "Nb", "Nb", "Nb", "Nb", "C", "C", "C", "C", "C", "C", "C", "Nb", "Nb", "Nb", "Nb", "Nb", "Nb", "Nb", "Ge", "Ge", "Ge", "Ge", "Ge", "Ge", "Ge", "Ge", "Ge", "Ge", "Ge", "Ge", "Ge", "Ge", "Ge", "Ge", "Ge", "Ge", "Ge", "Ge", "Ge", "Ge", "Ge", "Ge", "Ge", "Ge", "Ge", "Ge", "Ge", "Ge", "Ge", "Ge", "Ge", "Ge", "Ge", "Ge", "Ge", "Ge", "Ge", "Ge", "Ge", "Ge", "Ge", "Ge", "Ge", "Ge", "Ge", "Ge", "Ge", "Ge", "Ge", "Ge", "Ge", "Ge", "Ge", "Ge", "Ge", "Ge", "Ge", "Ge", "Ge", "Ge", "Nb", "Nb", "Nb", "Nb", "Nb", "Nb", "Nb", "C", "C", "C", "C", "C", "C", "C", "Nb", "Nb", "Nb", "Nb", "Nb", "Nb", "Nb", "C", "C", "C", "C", "C", "C", "C", "Nb", "Nb", "Nb", "Nb", "Nb", "Nb", "Nb", "C", "C", "C", "C", "C", "C", "C", "Nb", "Nb", "Nb", "Nb", "Nb", "Nb", "Nb", "C", "C", "C", "C", "C", "C", "C"], "cartesian_positions_angstrom": [[-0.594, 1.673, -15.823], [-2.308, 6.64, -15.822], [2.852, 5.641, -15.822], [-0.017, 4.653, -15.823], [2.293, 2.669, -15.795], [5.138, 3.642, -15.794], [4.558, 0.692, -15.795], [1.141, 1.34, -14.476], [6.282, 0.359, -14.476], [4.563, 5.301, -14.475], [-1.168, 3.308, -14.466], [1.72, 4.326, -14.466], [-0.607, 6.319, -14.465], [3.995, 2.332, -14.413], [-0.018, 0.016, -13.27], [0.564, 3.005, -13.266], [-1.732, 4.971, -13.262], [1.117, 5.978, -13.265], [5.725, 1.99, -13.171], [3.43, 4.004, -13.173], [2.832, 1.011, -13.17], [-0.004, 4.65, -11.081], [4.492, 0.511, -11.048], [5.33, 3.681, -11.046], [2.173, 2.821, -11.047], [2.816, 5.767, -11.042], [-2.399, 6.548, -11.044], [-0.46, 1.64, -11.039], [0.016, -0.008, -8.875], [0.001, 4.636, -7.925], [4.078, 0.082, -8.602], [5.927, 3.483, -8.605], [2.048, 3.386, -8.598], [6.088, 1.167, -7.765], [1.996, 1.103, -7.759], [3.979, 4.674, -7.761], [2.007, 1.158, -5.325], [0.0, 4.634, -5.325], [6.02, 1.158, -5.325], [4.013, 4.634, -5.325], [4.013, 2.317, -4.506], [2.007, 5.793, -4.506], [0.0, 2.317, -4.506], [-2.007, 5.793, -4.506], [4.013, 2.317, -2.048], [2.007, 5.793, -2.048], [0.0, 2.317, -2.048], [-2.007, 5.793, -2.048], [-2.007, 3.476, -1.229], [-4.013, 6.951, -1.229], [2.007, 3.476, -1.229], [0.0, 6.951, -1.229], [6.02, 3.476, 1.229], [4.013, 6.951, 1.229], [2.007, 3.476, 1.229], [0.0, 6.951, 1.229], [0.0, 4.634, 2.048], [2.007, 1.158, 2.048], [4.013, 4.634, 2.048], [6.02, 1.158, 2.048], [0.0, 4.634, 4.506], [2.007, 1.158, 4.506], [4.013, 4.634, 4.506], [6.02, 1.158, 4.506], [2.007, 5.793, 5.325], [4.013, 2.317, 5.325], [-2.007, 5.793, 5.325], [0.0, 2.317, 5.325], [4.065, 2.269, 7.764], [1.933, 5.767, 7.764], [-2.0, 5.866, 7.763], [2.112, 3.448, 8.598], [3.929, 6.871, 8.598], [5.982, 3.585, 8.6], [-0.006, 2.319, 7.928], [-0.006, 6.95, 8.85], [5.258, 1.224, 11.02], [2.343, 0.479, 11.021], [0.429, 5.275, 11.02], [2.636, 3.291, 11.046], [-2.159, 4.12, 11.048], [3.54, 6.51, 11.047], [0.003, 2.325, 11.115], [4.014, 4.644, 13.131], [-1.154, 5.652, 13.234], [1.712, 6.615, 13.234], [3.458, 1.665, 13.235], [1.131, 3.648, 13.291], [0.581, 0.686, 13.294], [6.317, 2.645, 13.294], [-2.31, 4.317, 14.496], [3.445, 6.281, 14.496], [2.88, 3.332, 14.496], [0.555, 5.313, 14.528], [2.31, 0.354, 14.529], [5.165, 1.312, 14.529], [0.001, 2.326, 14.575], [4.581, 2.994, 15.846], [-2.868, 5.96, 15.846], [2.302, 4.977, 15.846], [0.001, 6.961, 15.862], [-0.589, 3.991, 15.871], [6.882, 0.984, 15.872], [1.738, 2.006, 15.872], [-1.148, 5.64, 17.218], [1.723, 6.624, 17.219], [3.448, 1.666, 17.218], [1.145, 3.655, 17.211], [0.583, 0.672, 17.211], [6.308, 2.651, 17.211], [4.016, 4.643, 17.205], [5.164, 1.336, 18.582], [0.003, 2.328, 18.581], [-2.291, 4.313, 18.577], [3.446, 6.299, 18.577], [2.869, 3.325, 18.577], [0.577, 5.308, 18.581], [2.297, 0.344, 18.582], [0.004, 6.962, 19.928], [6.884, 1.001, 19.925], [4.589, 2.99, 19.926], [2.297, 4.976, 19.927], [1.723, 1.997, 19.925], [-0.57, 3.98, 19.925], [-2.861, 5.967, 19.925], [6.31, 2.659, 21.275], [1.15, 3.652, 21.272], [-1.141, 5.637, 21.27], [0.575, 0.672, 21.27], [4.017, 4.646, 21.271], [1.723, 6.632, 21.271], [3.442, 1.67, 21.27], [5.161, 1.335, 22.635], [0.003, 2.324, 22.635], [-2.287, 4.312, 22.635], [3.439, 6.303, 22.639], [2.877, 3.323, 22.639], [0.576, 5.298, 22.639], [2.297, 0.34, 22.627]]}, "structure_relaxed_in_r2scan": {"lattice_angstrom": [[8.027, 0.0, 0.0], [-4.013, 6.951, 0.0], [2.318, 0.398, 39.855]], "species": ["Nb", "Nb", "Nb", "Nb", "Nb", "Nb", "Nb", "C", "C", "C", "C", "C", "C", "C", "Nb", "Nb", "Nb", "Nb", "Nb", "Nb", "Nb", "Ge", "Ge", "Ge", "Ge", "Ge", "Ge", "Ge", "Ge", "Ge", "Ge", "Ge", "Ge", "Ge", "Ge", "Ge", "Ge", "Ge", "Ge", "Ge", "Ge", "Ge", "Ge", "Ge", "Ge", "Ge", "Ge", "Ge", "Ge", "Ge", "Ge", "Ge", "Ge", "Ge", "Ge", "Ge", "Ge", "Ge", "Ge", "Ge", "Ge", "Ge", "Ge", "Ge", "Ge", "Ge", "Ge", "Ge", "Ge", "Ge", "Ge", "Ge", "Ge", "Ge", "Ge", "Ge", "Ge", "Ge", "Ge", "Ge", "Ge", "Ge", "Ge", "Nb", "Nb", "Nb", "Nb", "Nb", "Nb", "Nb", "C", "C", "C", "C", "C", "C", "C", "Nb", "Nb", "Nb", "Nb", "Nb", "Nb", "Nb", "C", "C", "C", "C", "C", "C", "C", "Nb", "Nb", "Nb", "Nb", "Nb", "Nb", "Nb", "C", "C", "C", "C", "C", "C", "C", "Nb", "Nb", "Nb", "Nb", "Nb", "Nb", "Nb", "C", "C", "C", "C", "C", "C", "C"], "cartesian_positions_angstrom": [[-0.592, 1.616, -15.917], [-2.302, 6.582, -15.909], [2.856, 5.583, -15.919], [-0.016, 4.59, -15.916], [2.285, 2.611, -15.898], [5.147, 3.592, -15.904], [4.566, 0.623, -15.9], [1.133, 1.281, -14.59], [6.282, 0.286, -14.589], [4.557, 5.242, -14.583], [-1.169, 3.248, -14.576], [1.71, 4.258, -14.583], [-0.608, 6.252, -14.576], [3.994, 2.268, -14.544], [-0.022, -0.046, -13.382], [0.562, 2.934, -13.368], [-1.755, 4.898, -13.372], [1.11, 5.916, -13.381], [5.715, 1.924, -13.313], [3.409, 3.925, -13.319], [2.832, 0.935, -13.309], [-0.015, 4.609, -11.153], [4.446, 0.433, -11.117], [5.42, 3.504, -11.124], [2.217, 2.875, -11.118], [2.803, 5.736, -11.123], [-2.418, 6.46, -11.123], [-0.421, 1.545, -11.124], [0.031, 0.034, -8.807], [0.022, 4.642, -7.889], [4.099, 0.069, -8.629], [5.964, 3.498, -8.642], [2.055, 3.428, -8.65], [6.087, 1.188, -7.765], [2.026, 1.14, -7.777], [4.002, 4.692, -7.786], [2.007, 1.158, -5.325], [0.0, 4.634, -5.325], [6.02, 1.158, -5.325], [4.013, 4.634, -5.325], [4.013, 2.317, -4.506], [2.007, 5.793, -4.506], [0.0, 2.317, -4.506], [-2.007, 5.793, -4.506], [4.013, 2.317, -2.048], [2.007, 5.793, -2.048], [0.0, 2.317, -2.048], [-2.007, 5.793, -2.048], [-2.007, 3.476, -1.229], [-4.013, 6.951, -1.229], [2.007, 3.476, -1.229], [0.0, 6.951, -1.229], [6.02, 3.476, 1.229], [4.013, 6.951, 1.229], [2.007, 3.476, 1.229], [0.0, 6.951, 1.229], [0.0, 4.634, 2.048], [2.007, 1.158, 2.048], [4.013, 4.634, 2.048], [6.02, 1.158, 2.048], [0.0, 4.634, 4.506], [2.007, 1.158, 4.506], [4.013, 4.634, 4.506], [6.02, 1.158, 4.506], [2.007, 5.793, 5.325], [4.013, 2.317, 5.325], [-2.007, 5.793, 5.325], [0.0, 2.317, 5.325], [4.018, 2.287, 7.774], [1.964, 5.804, 7.768], [-1.994, 5.821, 7.771], [2.07, 3.493, 8.612], [3.974, 6.894, 8.612], [5.967, 3.533, 8.623], [-0.01, 2.328, 7.903], [-0.015, 6.954, 8.786], [5.296, 1.176, 11.042], [2.426, 0.526, 11.052], [0.375, 5.251, 11.043], [2.556, 3.308, 11.087], [-2.174, 4.018, 11.089], [3.551, 6.601, 11.078], [-0.02, 2.348, 11.154], [4.019, 4.642, 13.264], [-1.143, 5.655, 13.332], [1.716, 6.632, 13.333], [3.461, 1.662, 13.345], [1.139, 3.649, 13.401], [0.571, 0.687, 13.395], [6.322, 2.657, 13.403], [-2.307, 4.323, 14.567], [3.438, 6.29, 14.569], [2.87, 3.329, 14.572], [0.565, 5.314, 14.588], [2.296, 0.349, 14.589], [5.16, 1.33, 14.599], [0.002, 2.327, 14.637], [4.572, 2.991, 15.911], [-2.87, 5.961, 15.906], [2.291, 4.977, 15.914], [-0.009, 6.957, 15.914], [-0.587, 3.98, 15.936], [6.873, 0.994, 15.934], [1.721, 1.996, 15.939], [-1.154, 5.647, 17.26], [1.716, 6.629, 17.26], [3.444, 1.672, 17.261], [1.144, 3.658, 17.258], [0.572, 0.674, 17.259], [6.301, 2.661, 17.26], [4.01, 4.647, 17.252], [5.178, 1.337, 18.633], [0.013, 2.329, 18.644], [-2.282, 4.316, 18.638], [3.456, 6.299, 18.642], [2.879, 3.324, 18.643], [0.584, 5.307, 18.64], [2.306, 0.341, 18.644], [0.001, 6.97, 19.934], [6.878, 1.008, 19.933], [4.586, 2.995, 19.933], [2.291, 4.981, 19.931], [1.722, 2.002, 19.936], [-0.576, 3.99, 19.933], [-2.866, 5.975, 19.934], [6.293, 2.669, 21.23], [1.134, 3.665, 21.229], [-1.165, 5.647, 21.233], [0.555, 0.687, 21.228], [3.993, 4.657, 21.234], [1.706, 6.637, 21.231], [3.424, 1.678, 21.235], [5.162, 1.341, 22.61], [0.001, 2.334, 22.61], [-2.288, 4.319, 22.61], [3.442, 6.311, 22.612], [2.875, 3.328, 22.612], [0.574, 5.314, 22.613], [2.297, 0.349, 22.607]]}}], "notes_on_the_results": {"notes": ["the search could add or remove atoms at the chemical potentials given, as if from a reservoir, and the interface energy includes what that gained; had the two crystals been their only source, with pure elements left over, the same cells would give 1.64 J/m², or less if those elements reacted in turn"]}, "run_times": ["structure search with the learned potential PET-MAD, 3 runs (139 to 240 atoms): 553 to 1,117 s each on 16 vCPUs (AMD EPYC).", "r²SCAN relaxation in our DFT code (240 atoms): 1,366 s on 60 vCPUs (Intel Xeon).", "r²SCAN single point in our DFT code (240 atoms): 1,298 s on 60 vCPUs (Intel Xeon).", "r²SCAN relaxation in our DFT code, 2 runs (139 atoms): 171 to 177 s each on 16 vCPUs (AMD EPYC).", "r²SCAN single point in our DFT code, 2 runs (139 atoms): 158 to 168 s each on 16 vCPUs (AMD EPYC)."]}